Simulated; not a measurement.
{"formula": "Li2CeBr6", "space_group": "P-31m", "property": "spin–orbit splittings at the band edges", "method": {"name": "r²SCAN with spin–orbit coupling", "program": "dft", "known_error": "In our tests on 11 semiconductors with no atom heavier than tellurium, r²SCAN's split-off energies were typically 5% under the measured ones (in Carrier and Wei, arXiv:cond-mat/0403409), while its gaps are usually too narrow, and its spin splittings have had only one test against measurement (Sakano et al., arXiv:1205.3005)."}, "notes": ["The bands, and so the gap, were made self-consistent with spin–orbit coupling, with no atom moved.", "The crystal has an inversion, which with time reversal keeps every level twofold, so no band's spins are split.", "The remaining notes are on the crystal's structure and ground state.", "r²SCAN leaves the 4f electron of trivalent Ce at the Fermi level, which can make an insulator a metal. A partly filled 4f shell has several states in r²SCAN, and a calculation can end in one that is up to 0.1 eV per atom above the lowest.", "The gap of a halide in r²SCAN+rVV10 is typically 25 to 35% too narrow, by our tests."], "caution": "The crystal's structure or ground state is in some doubt; see the notes after the results.", "structure": {"cell": {"a": 6.838, "c": 6.28}, "sites": [["Li", "2c", "1/3", "2/3", 0], ["Ce", "1a", 0, 0, 0], ["Br", "6k", 0.3385, 0, 0.2464]], "relaxed_in": "r²SCAN+rVV10", "starting_structure": "a calculated one, made by putting other elements into a structure from the Materials Project or the Crystallography Open Database and relaxing it with the learned potential PET-OMat"}, "values": {"r²SCAN_gap_without_the_coupling_eV": 1.45, "r²SCAN_gap_with_the_coupling_eV": 1.33, "valence_top_at": "K", "conduction_bottom_at": "Γ", "valence_spin_splitting_meV": 0, "valence_spin_splitting_coefficient_α_eV_Å": 0, "conduction_spin_splitting_meV": 0, "conduction_spin_splitting_coefficient_α_eV_Å": 0}, "ground_state": {"method": "r²SCAN+rVV10", "program": "dft", "energy_above_hull_meV_per_atom": 0, "magnetic_order": "none"}, "notes_on_the_results": {"notes": ["Without the coupling, neither edge is a threefold level that lies clear of the other bands, so no split-off energy is given.", "The remaining notes are on the crystal's structure and ground state.", "Its Ce comes out tetravalent, with no moment, which is doubtful in a compound without N, O, F or Cl: in our tests Ce was trivalent in all 30 such compounds that had a gap and a measured structure, though most of their formulas ask for that. So the real crystal, if it exists, may have moments on Ce, and then a narrower gap or none, whatever the method's usual error."]}, "run_times": {"this_property": ["r²SCAN single point, 2 runs (9 atoms): 6 s (4×4×4 k-mesh) and 6 s (150 k-points) on 4 vCPUs (AMD EPYC).", "r²SCAN single point with band energies, 2 runs (9 atoms, 4×4×4 k-mesh): 10 s (bands at 41 k-points) and 11 s (bands at 49 k-points) on 4 vCPUs (AMD EPYC).", "r²SCAN+SOC single point with band energies (9 atoms, 4×4×4 k-mesh, with a search for the band edges over many further k-points): 7 s on 16 vCPUs (AMD EPYC).", "Together these used 4.1 vCPU-minutes."]}}